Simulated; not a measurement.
{"formula": "AgSbOS", "space_group": "P2_1", "property": "relaxed structure and formation energy", "method": {"name": "r²SCAN", "program": "dft", "known_error": "On compounds other than oxides and halides in our tests, it missed measured formation enthalpies by 0.06 eV per atom and volumes by 1.6% on average. Its competing phases and elements may have used any of our builds. Put on one zero, their energies agreed within 0.13 meV per atom in nine of ten, but about one magnetic run in fifty ended in another state."}, "notes": ["The values with spin–orbit coupling rest on a further run, with no atom moved. All the others leave it out.", "The hull is built from a list of measured and predicted phases of these elements, in the same method. Most of those were relaxed by a learned potential and then loosely by DFT, which in a few left the potential's cell as it was.", "In our tests the cohesive energies of 22 transition metals missed by 0.4 eV per atom on average, and a compound carries its elements' errors in proportion.", "A label such as Ag1 counts that element's sites, in the structure's order.", "Our list of phases has no other structure of this formula, so none was compared.", "r²SCAN puts Cu's and Ag's filled d levels too high, so such a compound's gap is typically 0.6 to 1.1 eV too narrow, and can close."], "caution": "Some of these results are doubtful; see the notes after them.", "values": {"formation_energy_eV_per_atom": -0.62, "energy_above_hull_meV_per_atom": 93, "cohesive_energy_eV_per_atom": 3.42, "band_gap_eV": 0.8, "gap_is_direct": false, "least_direct_gap_eV": 1.43, "density_g_per_cm3": 5.34, "volume_Å3_per_atom": 21.6, "magnetic_order": "none", "formation_energy_with_spin_orbit_eV_per_atom": -0.611, "band_gap_with_spin_orbit_eV": 0.79, "least_direct_gap_with_spin_orbit_eV": 1.4, "dimensions_of_bonding": 3, "is_polar": true, "nearest_neighbours_Å": {"Sb–O": 2.01, "Ag–S": 2.36}, "neighbours": {"Ag1": "4 S at 2.63 to 2.81 Å, 2 Ag at 2.96 and 3.25 Å and 1 Sb at 3.17 Å [AgS₄, all to one side, with angles of 77 to 169°]", "Ag2": "2 S at 2.36 and 2.38 Å (167° apart) and 2 Ag at 2.96 and 3.25 Å", "Sb1": "4 O at 2.01 to 2.19 Å and 1 Ag at 3.17 Å [SbO₄, all to one side, with angles of 73 to 125°]", "Sb2": "2 O at 2.05 and 2.48 Å and 2 S at 2.45 and 2.56 Å [SbO₂S₂, all to one side, with angles of 69 to 155°]", "O1": "3 Sb (1 at 2.01, 1 at 2.03 and 1 at 2.48 Å, the nearest two 111° apart)", "O2": "3 Sb (1 at 2.05, 1 at 2.11 and 1 at 2.19 Å)", "S1 and S2": "3 Ag at 2.36 to 2.81 Å and 1 Sb at 2.45 to 2.56 Å"}, "shortest_distances_of_other_pairs_Å": {"Sb–Sb": 3.33}, "lowest_mixture_of_other_formulas": [{"formula": "Ag3SbS3", "space_group": "P2_1/c", "share_of_atoms": 0.583, "formation_energy_eV_per_atom": -0.218, "structure_is_from": "the Materials Project"}, {"formula": "Sb2O3", "space_group": "Fd-3m", "share_of_atoms": 0.417, "formation_energy_eV_per_atom": -1.406, "structure_is_from": "the Materials Project"}], "energy_above_that_mixture_meV_per_atom": 93}, "structure": {"cell": {"a": 5.421, "b": 5.346, "c": 12.207, "beta": 102.36}, "sites": [["Ag", "2a", 0.0095, 0.0693, 0.1691], ["Ag", "2a", 0.3005, 0, -0.0082], ["Sb", "2a", -0.0771, 0.5734, 0.5668], ["Sb", "2a", 0.4124, 0.111, 0.7134], ["O", "2a", 0.1897, -0.1684, 0.5623], ["O", "2a", 0.2198, 0.3116, 0.5789], ["S", "2a", 0.057, 0.0563, 0.8062], ["S", "2a", 0.4997, 0.0298, 0.1831]], "relaxed_in": "r²SCAN", "before_relaxation": {"source": "a calculated one from the Open Quantum Materials Database", "space_group": "P2_1", "cell": {"a": 5.927, "b": 5.524, "c": 10.878, "beta": 100.3}, "sites": [["Ag", "2a", 0.0812, 0, 0.1821], ["Ag", "2a", 0.3814, 0.2042, 0.0166], ["Sb", "2a", 0.0154, 0.7595, 0.5943], ["Sb", "2a", 0.4458, 0.2742, 0.6554], ["O", "2a", 0.2093, 0.021, 0.522], ["O", "2a", 0.2273, 0.4872, 0.5282], ["S", "2a", 0.1823, 0.1791, 0.8073], ["S", "2a", 0.4491, 0.2079, 0.2387]]}}, "notes_on_the_results": {"notes": ["DFT reaches this structure both by itself and after a learned potential has taken the relaxation's first steps. No distortion of lower symmetry was looked for, except any that an order of spins or orbitals brings, so the crystal may be unstable against one.", "The crystal's relaxation moved far from the starting structure.", "Through its 4 S, Ag1 shares an edge with 1 Sb, and corners with 8 Ag (Ag–S–Ag 73 to 169°) and 2 Sb. Through its 2 S, Ag2 shares corners with 4 Ag (Ag–S–Ag 73 to 101°) and 2 Sb. Through its 4 O, Sb1 shares edges with 3 Sb, and corners with 2 Sb (Sb–O–Sb 129 to 131°). Through its 2 O and 2 S, Sb2 shares edges with 1 Ag and 1 Sb, and corners with 4 Ag and 2 Sb (Sb–O–Sb 129 to 131°).", "The formation energy is relative to fcc Ag, rhombohedral Sb, O₂ molecules and orthorhombic S₈.", "No moments survive from a start with parallel spins.", "The band gap is indirect, from the zone-boundary point k = (0.5, 0.5, 0) to the zone-boundary point k = (0, 0, 0.5). The least direct gap lies at a point near k = (0.5, 0.48, 0). Here k is in the reciprocal axes of the conventional cell."]}, "run_times": {"relaxation_and_ground_state": ["The learned potential PET-MAD, first guess at the structure, which DFT may not use (16 atoms): 21 s on 4 vCPUs (AMD EPYC).", "r²SCAN single point, 3 runs (16 atoms): from 33 s (40 k-points) to 51 s (24 k-points, spin-polarised) on 4 vCPUs (Intel Xeon), summing to 2.1 min.", "r²SCAN single point (16 atoms, 120 k-points): 8 s on 16 vCPUs (AMD EPYC).", "r²SCAN relaxation, 3 runs (16 atoms): from 5 s (24 k-points, 2 steps) to 29 s (24 k-points, 16 steps) on 16 vCPUs, summing to 40 s.", "r²SCAN relaxation (16 atoms, 18 k-points, 13 steps): 68 s on 4 vCPUs (Intel Xeon).", "r²SCAN single point with band energies, 3 runs (16 atoms, 72 k-points): from 10 s (bands at 35 k-points) to 36 s (bands at 130 k-points) on 16 vCPUs, summing to 64 s.", "r²SCAN single point with band energies (16 atoms, 72 k-points, bands at 9 k-points): 63 s on 4 vCPUs (Intel Xeon).", "r²SCAN+SOC single point with band energies (16 atoms, 40 k-points, bands at 13 k-points): 48 s on 16 vCPUs (Intel Xeon).", "Together these used 61 vCPU-minutes."]}}